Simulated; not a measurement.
{"material": "amorphous Zr₈₀Cu₂₀", "nominal_atomic_percent": {"Cu": 20.0, "Zr": 80.0}, "how_its_cells_were_made": "The learned potential PET-MAD-S 1.6 cooled 6 melts of about 100 atoms (starting temperature 1800 to 2000 K) at 14 to 45 K/ps, with its pressure corrected to DFT's, to 45% of their starting temperature, and then to 300 K in a few ps. VASP, in r²SCAN at one k-point, without spin, then relaxed each glass's atoms and volume at 0 K. So fast a quench leaves more disorder than a real glass has, and the composition may really crystallise or unmix.", "cells": 6, "density": {"method": "The volume that VASP's r²SCAN gave after the learned potential's quench.", "known_error": "Against 31 measured amorphous metals it was 3% high on average, and its root-mean-square error in a change was 9%.", "g_per_cm3": 6.79}, "resistivity": {"method": "Calculated by the Kubo–Greenwood formula, in r²SCAN without spin, by our plane-wave PAW DFT code, at 500 eV on a shifted 3×3×3 mesh. The formula's delta function is broadened to a half-width of 0.1 eV at 1/e of its height. The cells' conductivities are averaged over the axes and then over the cells. The structure is VASP's relaxed one, with no thermal motion, so the temperature enters only by the Fermi function. Spin–orbit coupling, localisation beyond the cell, and a real sample's impurities, voids and surfaces are left out.", "known_error": "It narrowly missed our bar on 93 measured amorphous metals with under 40% of Mn, Fe and Co. It was about 10% low on average, and the root-mean-square error of the logarithm was 26% (32% among films), against 53% for one constant. By a split made afterwards, the 71 that are based on transition metals give 21% against 28%, with 83% of clearly different pairs in the right order, where our bar is 85%. All ten that measure over 300 µΩ cm came out at 0.4 to 0.7 of that. Only one of the 93 held nitrogen, and none was a boride or phosphide of an early transition metal.", "numerical_tests": "In tests on other cells, a 4×4×4 mesh moved seven resistivities by −2 to +7%. In PBEsol, 200 atoms moved three glasses' by about 1%, and raised a better conductor's by 19%. Our own sum on VASP's matrix elements agreed within 3% in three cells, in r²SCAN and PBEsol.", "cautions": ["Some of these results are doubtful; see the notes after them."], "at_300_k_microohm_cm": 158.0, "its_standard_error_over_the_cells": 3.0, "by_cell_microohm_cm": {"1": 159.0, "2": 167.0, "3": 162.0, "4": 157.0, "5": 144.0, "6": 161.0}, "at_other_broadenings_microohm_cm": {"0.05 eV": 163.0, "0.2 eV": 152.0, "0.4 eV": 146.0}, "notes_on_the_results": {"cautions": ["In cells 2 and 6, the program found no broadening at which the conductivity is level at 300 K.", "Among the checked alloys that were calculated at 100 to 200 µΩ cm, one constant did as well as this method (22%), so a small difference from another such alloy may not be real."]}}, "thermal_conductivity": {"method": "The electrons' part is from the same Kubo–Greenwood sums, in r²SCAN without spin, by our plane-wave PAW DFT code. The vibrations' part is by the harmonic theory of Allen and Feldman, in r²SCAN without spin, by our plane-wave PAW DFT code. That relaxed the atoms of cells 1 and 2 again, and found the force constants by perturbation theory, at 500 eV and Γ with the levels smeared by 0.2 eV. They were interpolated to 4×4×4 wavevectors, and the theory's delta function was given a standard deviation of 0.44 to 0.45 meV. The structure is frozen at every temperature. Anharmonicity and the long free paths of sound waves are left out.", "known_error": "It failed our check on 17 totals from laboratories, with a root-mean-square error of the logarithm of 44%, against 42% for a guess from one resistivity for all. Without one paper's three Fe–Sn films, whose values are indirect, those are 27 and 39%. By a split made afterwards, the seven non-magnetic ones, all bulk glasses of Zr or Pd, give 9 and 15%, but are too few to judge by. The electrons' part has the resistivity's error. In five non-magnetic glasses the vibrations' part was 0.4 to 0.8 of what the measured total leaves after the Wiedemann–Franz law. Only room temperature was compared.", "cautions": ["Some of these results are doubtful; see the notes after them."], "total_at_300_k_w_per_m_k": 5.32, "electrons_part_at_300_k_w_per_m_k": 4.7, "their_lorenz_number_v2_per_k2": 2.48e-08, "vibrations_part_at_300_k_w_per_m_k": 0.62, "total_by_temperature_w_per_m_k": {"100 K": 2.05, "150 K": 2.89, "200 K": 3.71, "250 K": 4.51, "300 K": 5.32, "400 K": 6.94, "500 K": 8.56, "600 K": 10.2}, "notes_on_the_results": {"cautions": ["In cell 1, some interpolated modes away from Γ are imaginary, and are left out."]}}, "thermopower": {"method": "The same Kubo–Greenwood sums, in r²SCAN without spin, by our plane-wave PAW DFT code.", "known_error": "It isn't converged in the mesh or the broadening, and halving or doubling that flipped its sign in about a third of 270 alloys. In three papers' nine glasses, eight of them based on Ca or Ga, its sign was right, and its root-mean-square error was 4 µV/K, against 6 for guessing zero. It didn't follow their changes with composition.", "at_300_k_microvolt_per_k": 3.6, "its_standard_error_over_the_cells": 0.4, "at_other_broadenings_microvolt_per_k": {"0.05 eV": 4.4, "0.2 eV": 2.3}}, "density_of_states": {"method": "Our sums over the same levels, in r²SCAN without spin, by our plane-wave PAW DFT code, each broadened by exp(−x²/s²) with s = 0.15 eV, and counting both spins.", "known_error": "It wasn't checked against measurements. A measured Sommerfeld coefficient is larger than the bare one, by the electrons' coupling to vibrations and spins.", "at_the_fermi_level_per_ev_and_atom": 1.0, "bare_sommerfeld_coefficient_mj_per_k2_and_mole_of_atoms": 2.4, "by_depth_below_the_fermi_level_per_ev_and_atom": {"0.5 eV": 1.23, "1 eV": 1.23, "1.5 eV": 0.95, "2 eV": 0.84, "2.5 eV": 0.78, "3 eV": 0.82, "3.5 eV": 2.17, "4 eV": 1.58, "4.5 eV": 0.3, "5 eV": 0.16, "5.5 eV": 0.12, "6 eV": 0.08, "6.5 eV": 0.05, "7 eV": 0.0, "7.5 eV": 0.0, "8 eV": 0.0}}, "thermodynamics": {"method": "Our harmonic sums over the modes of cells 1 and 2, in r²SCAN without spin, by our plane-wave PAW DFT code, at constant volume and with no part for electrons or spins.", "known_error": "They weren't checked against measurements. They leave out anharmonicity, expansion, the glass transition and the configurational entropy.", "heat_capacity_j_per_g_k": {"100 K": 0.213, "150 K": 0.251, "200 K": 0.267, "250 K": 0.275, "300 K": 0.28, "400 K": 0.285, "500 K": 0.287, "600 K": 0.288}, "vibrational_entropy_at_300_k_j_per_k_and_mole_of_atoms": 39.3, "zero_point_energy_mev_per_atom": 24.6}, "notes_on_the_results": {"remarks": ["1 of the 6 melts showed Bragg peaks at first, and ended amorphous only when cooled again, faster."]}, "run_times": ["r²SCAN ground state and Kubo–Greenwood sums in our DFT code, 6 runs (100 atoms): 397 to 452 s each on 16 vCPUs (AMD EPYC).", "r²SCAN relaxation, perturbation theory and Allen–Feldman sums in our DFT code, 2 runs (100 atoms): 3,624 to 3,658 s each on 16 vCPUs (AMD EPYC)."]}